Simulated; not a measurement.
{"formula": "HgTe", "space_group": "F-43m", "property": "surface energy and work function", "of": {"face": "(1 1 0)", "termination": "HgTe, with HgTe at 2.31 Å beneath it as cut"}, "method": {"name": "r²SCAN+rVV10 on a slab", "program": "dft", "known_error": "In our r²SCAN tests, work functions were 0.2 eV too low on average and up to 0.7 (37 faces of 16 crystals), and five elements' mean surface energies within 21% of measurement; compounds' are untested."}, "notes": ["The surface stress is rough: in our test on one face of a metal, it went from 0.8 to 1.9 N/m with the mesh and the thickness.", "The cut breaks 6.6 Hg–Te (2.83 Å) bonds per nm², for the two new faces together.", "The slab is bare and stoichiometric. A learned potential (PET-OMat) chose its cut and starting positions, from which r²SCAN+rVV10 relaxed it. A reconstruction may have been missed, and no other thickness was tried.", "The values leave out spin–orbit coupling."], "caution": "Some of these results are doubtful; see the notes after them.", "values": {"surface_energy_J_per_m2": 0.26, "work_function_eV": null, "tensile_surface_stress_averaged_over_directions_N_per_m": 0.4, "outer_atoms_move_out_from_slab_middle_A": {"Te": 0.24, "Hg": -0.62}}, "structure": {"cell": {"a": 6.526}, "sites": [["Hg", "4a", 0, 0, 0], ["Te", "4c", 0.25, 0.25, 0.25]], "relaxed_in": "r²SCAN+rVV10", "starting_structure": "a measured one from the Crystallography Open Database", "slab": {"atoms": 14, "thickness_A": 16.2, "surface_cell": {"a": 4.61, "b": 6.53, "gamma": 90.0}}}, "ground_state": {"method": "r²SCAN+rVV10", "program": "dft", "energy_above_hull_meV_per_atom": 0, "magnetic_order": "none"}, "notes_on_the_results": {"notes": ["The crystal has next to no gap, but the slab has one of 0.39 eV, and its Fermi level is taken at the middle of that. So its levels are unreliable, and aren't given as values.", "The atoms of so soft a crystal can stay where the learned potential left them, with forces under the limit, so the outer atoms' moves are unsure.", "The remaining notes are on the crystal's structure and ground state.", "The ground state's bands, in r²SCAN+rVV10, touch or overlap only slightly, and that functional can close a real gap."]}, "run_times": {"this_property": ["The learned potential PET-OMat, screening and relaxations of candidate slabs, 3 runs (at most 112 atoms): from 25 s (1 face) to 94 s (7 faces) on 16 vCPUs, summing to 2.5 min.", "r²SCAN+rVV10 relaxation in a fixed cell, 3 runs (cell with vacuum): from 21 s (8 atoms, 64 k-points, 4 steps) to 4.7 min (20 atoms, 36 k-points, 7 steps) on 16 vCPUs (AMD EPYC), summing to 6.4 min.", "r²SCAN+rVV10 single point, 2 runs (cell with vacuum): 53 s (20 atoms, 81 k-points) and 67 s (14 atoms, 108 k-points) on 16 vCPUs.", "r²SCAN+rVV10 single point, 4 runs: from 30 s (2 atoms, 2,592 k-points) to 56 s (2 atoms, 3,132 k-points) on 4 vCPUs (AMD EPYC), summing to 3.1 min.", "r²SCAN+rVV10 single point with band energies, 2 runs (cell with vacuum): 85 s (20 atoms, 81 k-points, bands at 16 k-points) and 98 s (14 atoms, 108 k-points, bands at 22 k-points) on 16 vCPUs.", "Together these used 3.9 vCPU-hours.", "These runs were for 3 cuts of its faces together."]}}